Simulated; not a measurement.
{"material": "amorphous Ge₂₂Te₄₆Se₃₂", "family": "infrared chalcogenide glasses", "design": {"base": "Te", "second": "Se", "second_percent": 32, "third": "Ge", "third_percent": 22, "fourth": null, "fourth_percent": 0}, "nominal_atomic_percent": {"Ge": 22.0, "Se": 32.0, "Te": 46.0}, "method": "One cell of this glass, which learned potentials quenched from the melt and DFT then relaxed. One cell's values scatter about the glass's. The melts were cooled under a load, which was chosen to bring six trial glasses near their measured densities. So fast a quench leaves more disorder than a real glass has, and the composition may really crystallise or unmix. VASP then calculated the cells in r²SCAN+rVV10 at one k-point, without spin. A cell counts as relaxed if no force is over 0.15 eV/Å. A learned potential proposes how the ions follow a strain or a field, and directions in which it slides are pinned. That can leave one cell's modulus a fifth too high. The moduli are Voigt's averages, an upper bound. Neighbours are counted within 0.4 Å of the sum of their covalent radii but not across four-membered rings, and their means are over the atoms. The mean bond length averages each kind of bond's median. The formation energy is from the elements' crystals and molecules, whose runs had their own cutoff and k-meshes, with no correction. The electrons' responses are plain r²SCAN's. The spectrum is of independent electrons on a finer mesh, with the empty bands raised by HSE06's shift. Tauc's line is fitted where α is 100,000 to 400,000 per cm. The index is at 1550 nm, from that spectrum alone. The index leaves out the defects' absorption, below the Tauc gap or under 0.25 eV in r²SCAN. A nearly gapless cell's index can be a fifth from the others'.", "check_against_measurements": {"summary": "Against measurements on chalcogenide films and glasses, this method's mean error, and its root-mean-square error in a change, were: density 3% low and 4% (32 cases, and 1 with no value); Young's modulus 14% low and 20% (32 cases); index 7% high and 11% (18 cases); dielectric constant κ 4% high and 24% (8 cases, and 2 with no value); Tauc gap 22% low and 29% (27 cases). Over amorphous materials of all sorts, they were 1% high and 2% for 50 bond lengths, and 1% high and 13% for 53 coordination numbers. Between like materials the Tauc gap did no better than predicting no change. There were too few cases to judge dielectric constant κ. No formation energy or thermal conductivity was compared.", "properties": {"density": {"bar": "met", "least_change_taken_as_resolved": "10%"}, "Young's modulus": {"bar": "missed, with an error in a change of 20%, against a bar of 13% and 44% for predicting no change", "least_change_taken_as_resolved": "22%"}, "refractive index": {"bar": "missed, with an error in a change of 11%, against a bar of 3.5% and 22% for predicting no change", "least_change_taken_as_resolved": "13%"}, "mean bond length": {"bar": "missed, with an error in a change of 2.7% among films, against a bar of 2% and 22% for predicting no change", "least_change_taken_as_resolved": "4%"}, "mean coordination number": {"bar": "missed, with an error in a change of 13% (15% among films), against a bar of 10% and 69% for predicting no change", "least_change_taken_as_resolved": "17%"}}, "failed": {"Tauc gap, between like materials": "an error in a change of 29%, against a bar of 9% and 24% for predicting no change"}}, "atoms_in_the_cell": {"Ge": 22, "Se": 32, "Te": 46}, "density_g_per_cm3": 4.926, "youngs_modulus_gpa": 15.769, "mean_coordination": 2.48, "mean_bond_length_angstrom": 2.557, "formation_energy_ev_per_atom": -0.044, "bulk_modulus_gpa": 13.37, "shear_modulus_gpa": 6.049, "failures": [], "structure_from_the_learned_potential": {"cubic_cell_side_angstrom": 14.824, "positions_angstrom": {"Ge": [[7.79, 3.089, 13.809], [2.454, 7.818, 12.171], [10.182, 13.446, 3.627], [12.889, 1.701, 14.557], [12.366, 4.851, 6.595], [4.215, 0.406, 7.586], [7.195, 13.495, 5.841], [9.709, 6.624, 5.033], [5.786, 9.701, 5.969], [7.505, 6.447, 0.762], [10.501, 1.322, 11.631], [12.949, 13.876, 2.377], [2.269, 4.748, 10.295], [7.731, 0.988, 8.94], [2.88, 8.953, 0.121], [2.662, 2.162, 0.039], [14.673, 7.457, 9.581], [6.455, 0.479, 14.718], [10.505, 3.308, 8.539], [10.108, 7.243, 13.328], [3.676, 9.72, 3.032], [1.227, 5.753, 6.773]], "Se": [[11.881, 1.83, 9.76], [11.438, 2.786, 1.282], [6.478, 5.106, 13.832], [2.467, 6.072, 4.791], [1.7, 8.788, 10.184], [2.749, 11.023, 1.274], [9.912, 3.37, 12.729], [11.499, 5.471, 8.738], [8.367, 0.533, 6.708], [6.258, 1.676, 12.674], [10.596, 11.855, 5.275], [12.486, 10.396, 7.871], [14.763, 5.205, 10.369], [5.782, 10.492, 3.729], [3.969, 9.461, 12.912], [4.007, 7.674, 1.798], [11.837, 0.377, 4.119], [14.697, 7.66, 7.219], [14.558, 3.893, 6.531], [3.671, 5.835, 11.869], [10.933, 13.105, 1.383], [8.201, 3.324, 9.092], [3.109, 5.477, 8.195], [11.895, 0.085, 13.118], [7.402, 13.14, 14.414], [10.962, 2.954, 6.21], [13.022, 8.491, 1.446], [12.076, 6.618, 5.07], [5.458, 0.766, 9.569], [1.048, 7.696, 14.106], [4.879, 13.34, 6.272], [7.953, 1.917, 1.063]], "Te": [[12.447, 8.471, 10.409], [6.705, 8.071, 11.127], [14.754, 5.083, 1.633], [6.352, 11.664, 9.071], [5.769, 12.514, 12.517], [10.922, 12.256, 8.829], [9.144, 8.563, 3.392], [14.469, 12.143, 11.266], [14.428, 12.091, 14.113], [4.18, 1.196, 3.863], [13.294, 13.862, 6.384], [8.839, 14.32, 10.756], [2.857, 12.37, 10.476], [3.22, 13.76, 12.937], [14.35, 11.927, 3.313], [4.009, 2.611, 6.281], [6.58, 6.065, 3.174], [11.603, 12.007, 11.46], [1.948, 14.208, 8.541], [13.142, 3.327, 3.071], [8.02, 10.505, 10.966], [9.971, 5.766, 0.62], [12.892, 9.758, 14.048], [1.855, 9.869, 4.911], [4.25, 4.137, 0.856], [6.992, 8.93, 0.161], [1.739, 13.609, 3.665], [4.146, 14.762, 0.932], [7.664, 13.97, 3.337], [0.614, 0.511, 5.649], [8.913, 6.543, 11.107], [0.577, 7.196, 3.436], [8.573, 4.433, 4.143], [7.99, 11.075, 6.77], [14.696, 0.393, 1.017], [0.232, 1.459, 11.476], [2.783, 2.324, 11.145], [12.464, 6.566, 12.531], [9.553, 9.682, 14.155], [6.178, 7.216, 6.677], [3.463, 9.918, 7.148], [11.661, 9.75, 3.345], [2.358, 3.05, 2.652], [8.78, 7.15, 7.451], [14.221, 3.462, 13.226], [14.684, 11.838, 7.964]]}}, "structure_relaxed_by_dft": {"cubic_cell_side_angstrom": 14.992, "positions_angstrom": {"Ge": [[7.826, 3.241, 13.975], [2.696, 7.83, 12.257], [10.296, 13.587, 3.664], [12.895, 1.585, 14.578], [12.561, 4.898, 6.74], [4.265, 0.374, 7.645], [7.262, 13.672, 5.888], [9.92, 6.766, 5.136], [5.991, 9.887, 5.959], [7.645, 6.592, 0.788], [10.446, 1.289, 11.786], [13.048, 14.086, 2.35], [2.4, 4.736, 10.324], [7.782, 1.01, 9.006], [3.027, 8.936, 0.137], [2.525, 2.443, 0.034], [14.966, 7.527, 9.726], [6.409, 0.634, 14.855], [10.702, 3.261, 8.666], [10.245, 7.346, 13.442], [3.74, 9.859, 3.066], [1.264, 5.85, 6.793]], "Se": [[11.902, 1.65, 9.911], [11.616, 2.854, 1.196], [6.542, 5.278, 14.034], [2.442, 6.227, 4.778], [1.777, 8.928, 10.396], [2.696, 11.012, 1.252], [9.958, 3.398, 12.869], [11.733, 5.401, 8.934], [8.343, 0.604, 6.734], [6.355, 1.788, 12.775], [10.693, 11.994, 5.316], [12.678, 10.596, 8.016], [0.087, 5.278, 10.498], [5.879, 10.677, 3.716], [4.199, 9.438, 13.129], [4.1, 7.763, 1.925], [11.944, 0.35, 4.107], [14.95, 7.761, 7.354], [14.77, 3.974, 6.603], [3.926, 5.884, 11.766], [11.046, 13.189, 1.425], [8.37, 3.326, 9.165], [3.157, 5.55, 8.2], [11.689, 14.953, 13.319], [7.15, 13.389, 14.684], [11.206, 2.961, 6.341], [13.102, 8.351, 1.677], [12.295, 6.652, 5.187], [5.493, 0.866, 9.613], [1.328, 7.543, 14.196], [4.93, 13.479, 6.321], [7.903, 2.064, 1.064]], "Te": [[12.698, 8.537, 10.516], [6.776, 8.191, 11.188], [14.948, 5.087, 1.689], [6.372, 11.889, 9.101], [5.562, 12.906, 12.679], [11.128, 12.459, 9.047], [9.323, 8.61, 3.387], [14.179, 12.13, 11.898], [14.283, 12.157, 14.665], [4.173, 1.216, 3.803], [13.623, 13.859, 6.461], [8.858, 14.447, 10.799], [2.903, 12.565, 10.675], [3.01, 14.044, 13.108], [14.554, 12.165, 3.262], [3.986, 2.539, 6.296], [6.762, 6.183, 3.237], [11.391, 11.714, 11.673], [2.022, 14.3, 8.628], [13.278, 3.286, 3.047], [7.848, 10.738, 11.123], [10.059, 5.739, 0.514], [13.281, 9.521, 14.381], [2.01, 10.216, 4.986], [4.244, 4.293, 0.94], [7.279, 9.101, 0.214], [1.743, 13.913, 3.522], [4.011, 0.208, 0.821], [7.762, 14.051, 3.372], [0.674, 0.449, 5.757], [9.089, 6.788, 11.165], [0.526, 7.28, 3.358], [8.718, 4.589, 4.337], [8.165, 11.348, 6.928], [14.786, 0.388, 0.871], [0.157, 1.57, 11.253], [2.755, 2.322, 11.424], [12.584, 6.604, 12.602], [9.99, 9.712, 14.516], [6.458, 7.49, 6.876], [3.64, 9.542, 7.061], [11.79, 9.874, 3.41], [2.362, 3.219, 2.724], [9.111, 7.515, 7.518], [14.071, 3.342, 13.097], [14.965, 11.882, 8.068]]}}, "run_times": ["melt and quench on a learned NEP in LAMMPS, and an anneal on PET-MAD-S 1.6, 6 runs (100 atoms): 1,061 to 1,661 s each on 4 vCPUs (AMD EPYC).", "r²SCAN+rVV10 relaxation in VASP, 6 runs (100 atoms): 505 to 2,236 s each on 16 vCPUs (AMD EPYC, Intel Xeon).", "r²SCAN response to a field in VASP, with no result, 2 runs: 61 to 9,209 s each on 16 vCPUs (AMD EPYC, Intel Xeon).", "r²SCAN+rVV10 elastic constants in VASP, 6 runs (100 atoms): 648 to 1,167 s each on 16 vCPUs (AMD EPYC, Intel Xeon).", "HSE06 levels in VASP, 4 runs (100 atoms): 166 to 250 s each on 16 vCPUs (AMD EPYC, Intel Xeon).", "r²SCAN optical spectrum in VASP, 4 runs (100 atoms): 793 to 1,062 s each on 16 vCPUs (AMD EPYC).", "r²SCAN response to a field in VASP, 2 runs (100 atoms): 3,186 to 4,561 s each on 16 vCPUs (AMD EPYC).", "r²SCAN+rVV10 force constants in VASP, 2 runs (100 atoms): 629 to 906 s each on 16 vCPUs (AMD EPYC, Intel Xeon)."]}